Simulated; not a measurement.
{"formula": "V7S8", "space_group": "P-1", "property": "vacancy", "of": {"defect": "V vacancy", "site": ["V", "1a", 0, 0, 0], "charge": 0}, "method": {"name": "r²SCAN supercell, relaxed in a fixed cell", "program": "dft", "known_error": "In 25 pure metals the vacancy's energy was 0.3 eV from the measured one on average and up to 1.1 eV off; no alloy or metallic compound was checked, and of magnetic compounds only two oxides, whose O vacancies were 0.3 and 0.9 eV too high."}, "notes": ["It is in a ferrimagnetic supercell of 60 atoms that repeats every 10.8 Å.", "In the compound the chemical potential of V is at most its element's, and wherever it is lower, the vacancy costs less by as much.", "An element's sites are numbered in the order in which the structure lists them.", "The remaining notes are on the crystal's structure and ground state.", "A non-collinear magnetic order, of which none was calculated, may be lower.", "r²SCAN can give a metal moments that are too large, or that the real one lacks, and can choose the wrong order.", "r²SCAN's large moments on V made several metals' volumes over 5% too large in our tests."], "caution": "The crystal's structure or ground state is in some doubt; see the notes after the results.", "structure": {"cell": {"a": 6.925, "b": 7.015, "c": 6.731, "alpha": 58.68, "beta": 75.11, "gamma": 60.7}, "sites": [["V", "1a", 0, 0, 0], ["V", "1c", 0, 0.5, 0], ["V", "1d", 0.5, 0, 0], ["V", "2i", -0.0053, 0.7317, 0.498], ["V", "2i", 0.4914, 0.259, 0.4848], ["S", "2i", 0.1669, 0.0392, 0.2588], ["S", "2i", 0.1694, 0.549, 0.2385], ["S", "2i", 0.334, 0.9603, 0.7484], ["S", "2i", 0.3326, 0.4561, 0.7438]], "relaxed_in": "r²SCAN", "starting_structure": "a calculated one from the Alexandria database"}, "values": {"formation_energy_with_its_atom_put_in_its_element_eV": 1.7, "the_same_with_no_atom_moved_eV": 1.98, "element_as": "bcc V (space group Im-3m)", "change_of_net_moment_muB": -3.6}, "ground_state": {"method": "r²SCAN", "program": "dft", "energy_above_hull_meV_per_atom": 8, "magnetic_order": "ferrimagnetic", "kind_of_order_is_decided_in_this_method": false}, "notes_on_the_results": {"notes": ["Of the sites that DFT relaxed, the cheapest is V1.", "Relaxing moves the nearest atoms: 6 S by 0.01 Å outwards on average; 2 V by 0.10 Å inwards on average.", "A learned potential (PET-OMat) gave DFT its first guesses, and found no other low minimum by pushing the atoms around this vacancy. Also relaxed: V2, 0.09 eV higher (its largest move is V's 0.12 Å); V4, 0.15 eV higher (its largest move is V's 0.11 Å); another V4, 0.36 eV higher (its largest move is V's 0.16 Å); V3, 0.48 eV higher; V5, 0.84 eV higher; another V5, 1.04 eV higher. Part of that comparison is only on the relaxation's coarser k-points.", "The remaining notes are on the crystal's structure and ground state.", "The magnetic order is undecided, since the lowest states are too close to rank with confidence.", "In its magnetic order, a distortion shifts atoms by up to 0.04 Å, which is averaged out in the structure that is given.", "The ground state's bands, in r²SCAN, touch or overlap only slightly, and that functional can close a real gap."]}, "run_times": {"this_property": ["The learned potential PET-OMat, relaxations of a supercell with a vacancy (59 atoms, 7 defect positions): 85 s on 16 vCPUs (Intel Xeon).", "r²SCAN relaxation in a fixed cell, 8 runs (3×3×3 k-mesh, spin-polarised): from 2.4 min (59 atoms, 7 steps) to 5.8 min (59 atoms, 6 steps) on 16 vCPUs, summing to 31 min.", "r²SCAN single point, 11 runs (spin-polarised): from 25 s (15 atoms, 108 k-points) to 10 min (59 atoms, 180 k-points) on 16 vCPUs, summing to 35 min.", "Together these used 18 vCPU-hours.", "Its runs, timed or not, include those on the perfect crystal, but not any shared ones behind its element's energy."]}}